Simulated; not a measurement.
{"material": "amorphous Al₆₁Mg₁₇B₁₄Si₈ oxide", "nominal_atomic_percent": {"Al": 24.85, "B": 5.7, "Mg": 6.92, "O": 59.27, "Si": 3.26}, "how_its_cells_were_made": "The learned potential PET-MAD-S 1.6 cooled 6 melts of about 98 atoms (starting temperature 3300 to 3700 K) at 92 to 100 K/ps, with its pressure corrected to DFT's, to 45% of their starting temperature, and then to 300 K in a few ps. VASP, in r²SCAN+rVV10 without spin, then relaxed each glass's atoms and volume at 0 K. Springs kept the hot anions from pairing. So fast a quench leaves more disorder than a real glass has, and the composition may really crystallise or unmix.", "cell": "Number 6 of 6. One cell's values scatter about the glass's.", "atoms_in_the_cell": {"Al": 24, "B": 6, "Mg": 7, "O": 58, "Si": 3}, "structure": {"method": "A learned potential's quench, last relaxed in r²SCAN+rVV10 by our DFT code.", "cubic_cell_side_angstrom": 10.253, "positions_angstrom": {"Al": [[7.26, 9.07, 3.26], [0.46, 1.68, 5.12], [7.13, 3.99, 1.41], [4.86, 6.32, 7.11], [4.7, 0.26, 4.05], [8.98, 6.04, 2.96], [7.58, 0.35, 8.25], [0.86, 7.14, 7.45], [4.26, 5.25, 0.76], [2.41, 3.33, 5.23], [9.9, 3.0, 2.2], [9.65, 4.65, 5.94], [6.68, 7.17, 1.41], [4.9, 2.3, 0.55], [3.56, 7.66, 2.26], [4.02, 5.68, 4.69], [1.76, 4.54, 2.48], [4.98, 10.03, 1.25], [10.18, 0.05, 3.19], [0.25, 9.63, 6.68], [0.62, 7.03, 0.22], [2.02, 1.4, 1.23], [2.88, 1.01, 6.34], [3.61, 3.95, 7.96]], "B": [[3.27, 1.4, 8.94], [7.48, 2.83, 6.71], [0.97, 7.97, 2.38], [8.41, 8.45, 6.71], [6.06, 5.0, 8.89], [9.72, 9.39, 9.51]], "Mg": [[2.48, 8.58, 4.79], [8.37, 3.35, 9.12], [5.57, 8.87, 6.15], [0.53, 1.38, 8.68], [7.0, 6.34, 5.04], [2.73, 8.85, 8.58], [8.03, 0.82, 1.15]], "O": [[6.48, 7.37, 9.85], [4.97, 1.97, 3.86], [1.02, 8.76, 3.46], [1.43, 2.96, 1.74], [5.12, 6.96, 5.5], [2.14, 1.4, 9.7], [1.78, 8.45, 6.62], [6.15, 1.1, 0.64], [3.82, 9.96, 5.49], [0.02, 5.43, 9.98], [7.54, 7.34, 3.3], [4.52, 7.81, 7.97], [6.7, 2.56, 5.64], [10.21, 7.09, 2.09], [1.64, 7.26, 9.0], [3.4, 0.44, 7.99], [9.58, 8.25, 10.16], [4.08, 9.38, 2.73], [3.57, 5.25, 6.59], [3.15, 7.02, 3.84], [9.67, 7.89, 6.77], [4.21, 2.43, 9.12], [10.17, 10.23, 5.02], [4.66, 5.09, 9.22], [0.36, 5.43, 7.32], [3.33, 2.75, 6.64], [5.49, 4.64, 4.47], [8.88, 5.65, 4.75], [7.3, 7.85, 6.35], [5.24, 3.85, 1.28], [7.19, 3.27, 3.05], [0.64, 3.46, 5.55], [2.75, 4.48, 4.0], [1.07, 1.05, 6.82], [1.96, 7.93, 1.39], [4.34, 9.07, 10.13], [7.4, 2.04, 7.88], [2.22, 4.29, 8.88], [8.56, 10.0, 2.67], [10.18, 3.16, 8.7], [7.71, 5.65, 1.65], [8.77, 0.23, 9.6], [6.92, 4.38, 9.72], [2.66, 5.42, 1.33], [10.22, 4.67, 2.72], [6.22, 9.74, 4.47], [0.48, 9.66, 8.61], [2.23, 1.64, 4.69], [6.41, 8.97, 1.68], [8.58, 2.84, 0.95], [4.93, 6.67, 1.62], [9.9, 1.89, 3.54], [6.27, 5.39, 7.61], [8.39, 3.82, 6.81], [0.69, 0.4, 1.61], [3.77, 1.23, 1.36], [6.19, 9.62, 8.28], [8.55, 9.82, 7.01]], "Si": [[6.07, 3.12, 4.2], [0.68, 4.58, 8.8], [5.5, 8.43, 9.15]]}}, "density": {"method": "The volume that VASP's r²SCAN+rVV10 gave after the learned potential's quench.", "known_error": "It was 4% from the measured density (root mean square) in 45 oxide glasses and dense films.", "g_per_cm3": 2.92}, "thermal_conductivity": {"method": "Calculated by the harmonic theory of Allen and Feldman, in r²SCAN+rVV10 without spin, by our plane-wave PAW DFT code. That relaxed the cell's atoms again at its volume, to 0.003 eV/Å, and found its force constants by perturbation theory, at 500 eV and Γ. They were interpolated to 4×4×4 wavevectors, with the long-ranged forces of the Born charges. A mode's diffusivity sums its couplings to the others by the heat flux, and we gave that sum's delta function a Gaussian's standard deviation of 1.6 meV, which is four spacings of the lower half of the modes. The modes have Bose–Einstein statistics, and the structure is frozen at every temperature. Anharmonicity, the long free paths of sound waves, any electrons' heat and a film's interfaces are left out.", "known_error": "It usually reads low, and it failed its check on films. For about 55 bulk oxide glasses at room temperature, it gave a median 0.8 of the measured value, and 0.65 to 1.1 for eight in ten. About a quarter of those were measured as diffusivities, which we multiplied by our own heat capacities. For 19 oxide and nitride films the median was 0.8 too, but that range was 0.5 to 1.6, and it predicted the changes between one laboratory's films no better than assuming none. In–Zn and In–Ga–Zn oxides read 0.45 to 0.75, and no oxide of Hf or Zr could be checked. Other temperatures are nearly unchecked, and the cold values can be much lower still, as Si₃N₄'s was at 100 K.", "at_300_k_w_per_m_k": 1.23, "along_x_y_and_z_at_300_k_w_per_m_k": [1.16, 1.38, 1.14], "by_temperature_w_per_m_k": {"100 K": 0.518, "150 K": 0.782, "200 K": 0.979, "250 K": 1.12, "300 K": 1.23, "400 K": 1.36, "500 K": 1.44, "600 K": 1.49}}, "dielectric_response": {"method": "Perturbation theory in r²SCAN+rVV10 by our DFT code, on a shifted 2×2×2 mesh, with the ions' part from the harmonic modes at Γ. One soft mode can dominate that part in a cell.", "known_error": "These weren't themselves checked against measurements. In 356 oxide cells both constants were a median 2% above those of a method in VASP, whose static constant erred by about 25% against measured oxides. That one was 1.6 to 1.8 times too high for five of nine films with much La or Zr, and only 0.4 to 0.6 of the four highest measured constants, those of Nb₂O₅, SrTa₂O₆, LaLuO₃ and a bismuth borate.", "electronic_dielectric_constant": 2.69, "static_dielectric_constant": 7.33, "mean_born_charges_e": {"Al": 2.72, "B": 2.11, "Mg": 2.07, "O": -1.75, "Si": 3.13}}, "run_times": ["r²SCAN+rVV10 relaxation, perturbation theory with a field and Allen–Feldman sums in our DFT code (98 atoms): 330 s on 16 vCPUs (AMD EPYC)."]}